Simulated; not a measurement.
{"material": "A free film of polar orthorhombic (Pca2₁) HfO2 with (011) faces, 8 layers of cations thick, at its crystal's own lattice, with 4 × (H2O taken up) on each face of the cell, with 1 × (H⁺ taken off on the polarisation's positive face and H⁺ added on its negative one) in the cell", "series": ["A free film of polar orthorhombic (Pca2₁) HfO2 with (011) faces, 8 layers of cations thick, at its crystal's own lattice, with n × (H2O taken up) on each face of the cell, with 1 × (H⁺ taken off on the polarisation's positive face and H⁺ added on its negative one) in the cell. What changes is the number n.", "A free film of polar orthorhombic (Pca2₁) HfO2 with (011) faces, 8 layers of cations thick, at its crystal's own lattice, with 4 × (H2O taken up) on each face of the cell. What changes is what cancels the polarisation's bound charge.", "A free film of a compound in the phase polar orthorhombic (Pca2₁) with (011) faces, 8 layers of cations thick, at its crystal's own lattice, with 4 × (H2O taken up) on each face of the cell, with 1 × (H⁺ taken off on the polarisation's positive face and H⁺ added on its negative one) in the cell. What changes is the compound."], "method": "Plane-wave PAW DFT in VASP 6.6.1, with static nuclei and a 600 eV cutoff, on a neutral periodic film of Hf16O40H16 with 14 Å of vacuum and a dipole correction. It was cut from the crystal's r²SCAN+rVV10 structure (indexed on a cell of 5.225, 5.015 and 5.038 Å at 90.0°, 90.0° and 90.0°), with a face of 5.225 × 7.108 Å at 90.0°. Energies are on a 2×1 k-mesh that is shifted off Γ. Levels are on a 2×2 one with Γ, which can miss a band's edge, and so are HSE06's energies, as differences from r²SCAN+rVV10's. One-shot HSE06 is HSE06's energy and levels on r²SCAN+rVV10's orbitals, without self-consistency. There is no vibrational energy, substrate or electrode. The learned potential PET-MAD, with an electrostatic term of ours, relaxed 1596 arrangements of a face on 1 cut of the crystal, with the inside held, and then 48 whole films. It also relaxed 5 starts made from the forms that like films take at another thickness or strain, in a smaller cell or in a like compound. This film comes from such a start. With steps from PET-MAD, r²SCAN+rVV10 relaxed 8 structures, and this is the lowest that keeps the phase. The others ended +0.01, +0.01, +0.10, +0.11, +0.15, +0.20 and +0.20 eV from it. No larger cell was searched, and no other phase unless this film or a like one fell into it. Every atom was free, with no symmetry. The other functionals' values are single points on that structure and on its crystal's. By our own marks, a film keeps its phase if at most a twentieth of its middle layers' bonds break, as few are new, and as vectors they lie within 0.35 Å of the crystal's on average. A bond that moves by over 1.2 Å counts as broken.", "known_errors": ["We have no measured energy for this sort of ending.", "The crystals' ionisation energies in HSE06, one-shot or self-consistent, against 9 from photoemission on oxides and GaN: 7% off on average (our mark is 10%), and 3 are too large in size; the changes between them are 71% off (mark 50%), and 24 of 27 go the right way. This missed our marks.", "A search with twice the effort, from another seed, found a lower form, by over 0.02 J/m², in 3 of 34 films with an ending or moved ions that keep their phase. The largest gain was 0.09 J/m², or 8% of their mean surface energy.", "The records give the forms so found, but a film with no such start may have missed as much.", "With hydrogen on the faces, the levels depend on which of several nearly tied arrangements is lowest. In 33 of our first 94 watered films with several forms, those within 0.1 eV of each other differed by over 0.5 eV in the vacuum's step, and by up to 1.9 eV, or 30% of an ionisation energy.", "In PBEsol, Quantum ESPRESSO's energies for each area differ from VASP's by 1.1% on average, in 82 of our bare films.", "On average over the 348 of our bare HfO2 films that had both, one-shot HSE06 differs from self-consistent HSE06 by 0.3% in the energy for each area, +0.05 eV (+0.6%) in the ionisation energy and +0.13 eV (+2.5%) in the gap.", "Another code, our DFT code, with its own PAW files, puts the polar, antipolar and tetragonal crystals' r²SCAN+rVV10 energies over the monoclinic's within 2.1 meV per cation of VASP's, and within 3.5%."], "doubts": ["Some of these results are doubtful; see the notes after them."], "thickness_at_the_crystal's_density_nm": 1.42, "r²SCAN+rVV10_phase": "Of the 81 bonds that its middle has as cut, it has broken 0, and it has made 0 new. As vectors they lie 0.06 Å from the crystal's. The coordination there is 6.8. So it keeps its phase.", "energies": {"about": "The film's energy over that of its crystal and the gases, for the area of its two faces, so it's their mean. The cell takes up 8 H2O, as free molecules at 0 K.", "surface_energy_J_per_m2": {"r²SCAN+rVV10": -0.451, "r²SCAN": -0.467, "PBEsol": -0.592, "LDA": -1.011, "one-shot HSE06": -0.325}, "the_compound's_usual_phase": "monoclinic (P2₁/c)", "the_film's_energy_over_that_phase's_crystal_and_the_gases_meV_per_cation": {"r²SCAN+rVV10": -85.9, "r²SCAN": -73.7, "PBEsol": -111.5, "LDA": -244.5, "one-shot HSE06": -22.2}, "its_own_crystal's_part_of_that_meV_per_cation": {"r²SCAN+rVV10": 44.8, "r²SCAN": 61.7, "PBEsol": 60.0, "LDA": 48.6, "one-shot HSE06": 71.9}, "coverage": "10.77 × (H2O taken up) per nm²", "energy_of_the_change_from_the_bare_film_eV": {"for": "the whole cell", "r²SCAN+rVV10": -12.087, "r²SCAN": -10.919, "PBEsol": -10.871, "LDA": -13.867, "one-shot HSE06": -9.529, "methods_agree_on_the_sign": "yes"}}, "r²SCAN+rVV10_stress": {"about": "The film's stress beyond its crystal's, as the mean of its two faces. It's positive where a face would shrink, and x is along the cell's first axis.", "surface_stress_N_per_m": {"xx": -1.18, "yy": 0.91, "xy": -0.14}}, "r²SCAN+rVV10_polarisation": {"the_crystal's_bound_charge_by_formal_charges": "0.91 e on each face of the cell (39 μC/cm²), positive on the bottom", "opposite_charge_of_the_moved_ions_e": 1, "cations'_mean_shift_against_the_anions_along_x_y_and_the_normal_A": {"in_the_crystal": [0.0, 0.204, -0.203], "in_the_film's_middle": [0.0, 0.205, -0.217]}, "about_that_shift": "The film's is the crystal's, plus the mean change in each middle cation's offset from the centre of the 8 anions that are its nearest in the unstrained crystal.", "that_shift_in_the_middle_along_the_crystal's_as_percent_of_it": 104}, "levels_eV": {"the_top's_vacuum_over_the_bottom's": {"r²SCAN+rVV10": -0.79, "r²SCAN": -0.79, "PBEsol": -0.73, "LDA": -0.7}, "about_the_edges": "Against the vacuum beside each face. The film's own edges are its last filled and first empty levels, wherever in the film they lie. The crystal's edges are those of the bulk, placed by the mean potential at the middle layers' cations, so they leave out surface states and confinement.", "the_film's_own_edges": {"r²SCAN+rVV10": {"top": {"ionisation_energy": 6.23, "electron_affinity": 1.3}, "bottom": {"ionisation_energy": 7.03, "electron_affinity": 2.1}, "gap": 4.93}, "one-shot HSE06": {"top": {"ionisation_energy": 7.01, "electron_affinity": 0.99}, "bottom": {"ionisation_energy": 7.8, "electron_affinity": 1.79}, "gap": 6.01}}, "the_crystal's_edges": {"r²SCAN+rVV10": {"top": {"ionisation_energy": 6.3, "electron_affinity": 1.3}, "bottom": {"ionisation_energy": 7.1, "electron_affinity": 2.09}, "gap": 5.01}, "one-shot HSE06": {"top": {"ionisation_energy": 7.06, "electron_affinity": 0.79}, "bottom": {"ionisation_energy": 7.86, "electron_affinity": 1.58}, "gap": 6.27}}, "change_in_the_crystal's_ionisation_energy_from_the_bare_film_as_the_faces'_mean": {"r²SCAN+rVV10": 0.35, "one-shot HSE06": 0.35, "methods_agree_on_the_sign": "yes"}}, "r²SCAN+rVV10_structure": {"about": "Coordinations are Hoppe's effective ones, with their weighted bond lengths. An anion's charge is Bader's, with its hydrogens'. A face's anions are those down to 1.2 Å under its outer layer of cations.", "space_group_within_0.05_A": "P1", "its_cut_leaves_two_like_faces": false, "the_crystal": {"coordination": 6.8, "bond_A": 2.131, "bader_charge_e": 2.66, "anions": ["4 O on 3 cations at 2.10 Å, -1.32 e", "4 O on 4 cations at 2.17 Å, -1.34 e"]}, "layers_of_cations_from_the_top": {"coordination": [6.3, 6.8, 6.8, 6.8, 6.8, 6.8, 6.9, 6.4], "bond_A": [2.109, 2.131, 2.131, 2.13, 2.132, 2.13, 2.139, 2.105], "bader_charge_e": [2.65, 2.67, 2.66, 2.66, 2.66, 2.66, 2.67, 2.65]}, "spacings_between_them_A": [1.704, 1.802, 1.768, 1.789, 1.755, 1.836, 1.654], "their_changes_from_the_crystal's_percent": [-4.1, 1.4, -0.5, 0.7, -1.2, 3.3, -6.9], "each_face's_anions_and_any_foreign_ones_inside": {"top": ["3 O on 3 cations at 2.10 Å, -1.31 e", "1 OH on 1 cation at 2.07 Å, -0.67 e", "2 OH on 2 cations at 2.20 Å, -0.71 e", "2 OH2 on 0 cations, +0.00 e", "1 OH2 on 1 cation at 2.22 Å, +0.01 e"], "bottom": ["3 O on 3 cations at 2.10 Å, -1.31 e", "2 OH on 1 cation at 2.08 Å, -0.67 e", "1 OH on 2 cations at 2.12 Å, -0.69 e", "1 OH2 on 0 cations, -0.00 e", "1 OH2 on 1 cation at 2.15 Å, +0.01 e"]}, "cell_A": [[5.225, 0.0, 0.0], [0.0, 7.108, 0.0], [0.0, 0.0, 32.7]], "fractional_positions": {"H": "0.3564 0.9817 0.7861; 0.1495 0.5076 0.7628; 0.5765 0.0576 0.7581; 0.5580 0.7815 0.7501; 0.7442 0.6069 0.7388; 0.7925 0.2832 0.7300; 0.1065 0.4933 0.7159; 0.8164 0.9939 0.6944; 0.1712 0.9379 0.6862; 0.5262 0.6039 0.2691; 0.6440 0.9069 0.2437; 0.4112 0.0934 0.2429; 0.8727 0.7590 0.2322; 0.3825 0.7495 0.2205; 0.7873 0.4974 0.2145; 0.2534 0.5588 0.2139", "O": "0.5322 0.9588 0.7790; 0.0182 0.4821 0.7429; 0.5812 0.6694 0.7314; 0.6676 0.1899 0.7215; 0.3565 0.9610 0.6873; 0.8576 0.8979 0.6737; 0.2684 0.4927 0.6736; 0.7444 0.4599 0.6627; 0.1292 0.2091 0.6337; 0.2282 0.7524 0.6199; 0.6327 0.1418 0.6170; 0.7346 0.7198 0.6099; 0.3658 0.4652 0.5804; 0.8659 0.3943 0.5646; 0.2627 0.0049 0.5641; 0.7612 0.9656 0.5541; 0.1283 0.7169 0.5256; 0.6287 0.6436 0.5099; 0.2339 0.2580 0.5097; 0.7343 0.2180 0.5005; 0.3705 0.9670 0.4717; 0.2632 0.5107 0.4555; 0.8684 0.8942 0.4549; 0.7610 0.4691 0.4467; 0.1233 0.2168 0.4187; 0.2352 0.7654 0.4004; 0.6228 0.1419 0.4002; 0.7350 0.7199 0.3918; 0.3625 0.4692 0.3633; 0.8671 0.3910 0.3496; 0.2535 0.0200 0.3458; 0.7519 0.9652 0.3357; 0.1355 0.7254 0.3064; 0.6150 0.6026 0.2959; 0.2551 0.2726 0.2910; 0.7661 0.2231 0.2826; 0.3529 0.9678 0.2496; 0.8338 0.8921 0.2399; 0.9408 0.5305 0.2293; 0.4223 0.6151 0.2187", "Hf": "0.4720 0.2443 0.6677; 0.5285 0.7078 0.6647; 0.0244 0.4876 0.6184; 0.9651 0.9759 0.6098; 0.4624 0.7415 0.5612; 0.5302 0.2292 0.5567; 0.0318 0.9965 0.5063; 0.9649 0.4780 0.5036; 0.4656 0.2458 0.4518; 0.5324 0.7302 0.4486; 0.0338 0.4997 0.3996; 0.9570 0.9850 0.3934; 0.4564 0.7527 0.3448; 0.5371 0.2370 0.3360; 0.9834 0.4718 0.2901; 0.0437 0.0172 0.2895"}}, "notes_on_the_results": {"doubts": ["The bare film that its change counts from is only metastable, 0.36 J/m² over one that has left the phase, in r²SCAN+rVV10.", "Some of its molecules are on no cation, and can turn at little cost, so its levels and the vacuum's step are those of just one of many nearly tied arrangements."]}, "run_times": ["a crystal's r²SCAN+rVV10 relaxation in VASP, with steps from PET-MAD (12 atoms): 430 s on 8 vCPUs (AMD EPYC).", "a search of the faces with the learned potential PET-MAD, 5 runs (48 to 72 atoms): 299 to 1,795 s each on 16 vCPUs (AMD EPYC, Intel Xeon).", "a film's r²SCAN+rVV10 relaxation in VASP, with steps from PET-MAD, 15 runs (48 to 72 atoms): 520 to 2,194 s each on 16 vCPUs (AMD EPYC, Intel Xeon).", "relaxations with the learned potential PET-MAD, 4 runs (48 to 72 atoms): 68 to 76 s each on 8 vCPUs (AMD EPYC, Intel Xeon).", "a film's single points in VASP, in r²SCAN+rVV10, r²SCAN, PBEsol and the LDA, with Bader's charges by critic2, 2 runs (48 to 72 atoms): 600 to 990 s each on 16 vCPUs (AMD EPYC, Intel Xeon).", "a film's one-shot HSE06 single point in VASP, after one in r²SCAN+rVV10, 2 runs (48 to 72 atoms): 608 to 1,024 s each on 16 vCPUs (Intel Xeon).", "a crystal's single points in VASP, in r²SCAN+rVV10, r²SCAN, PBEsol and the LDA, with Bader's charges by critic2, 2 runs (12 atoms): 138 to 257 s each on 8 vCPUs (AMD EPYC, Intel Xeon).", "a crystal's one-shot HSE06 single point in VASP, after one in r²SCAN+rVV10, 3 runs (12 atoms): 124 to 135 s each on 8 vCPUs (AMD EPYC, Intel Xeon).", "a crystal's r²SCAN+rVV10 relaxation in VASP, with steps from PET-MAD (12 atoms): 473 s on 16 vCPUs (AMD EPYC).", "a crystal's single points in VASP, in r²SCAN+rVV10, r²SCAN, PBEsol and the LDA, with Bader's charges by critic2 (12 atoms): 176 s on 16 vCPUs (AMD EPYC).", "a film's HSE06 single point in VASP, after one in r²SCAN+rVV10 (48 atoms): 4,595 s on 32 vCPUs (AMD EPYC).", "a crystal's HSE06 single point in VASP, after one in r²SCAN+rVV10 (12 atoms): 711 s on 32 vCPUs (AMD EPYC).", "a molecule's r²SCAN+rVV10 relaxation in VASP, and its single points in the other functionals (3 atoms): 457 s on 16 vCPUs (AMD EPYC)."]}